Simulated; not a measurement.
{"formula": "CsLi2BrCl2", "space_group": "Cmcm", "property": "band gap", "method": {"name": "HSE06, without phonons or spin–orbit coupling, but for the values that name the coupling", "program": "dft"}, "structure": {"cell": {"a": 9.53, "b": 11.634, "c": 5.864}, "sites": [["Cs", "4c", 0, 0.1742, 0.25], ["Li", "8e", 0.3344, 0, 0], ["Br", "4c", 0, 0.615, 0.25], ["Cl", "8g", 0.2093, 0.892, 0.25]], "relaxed_in": "r²SCAN+rVV10", "starting_structure": "a calculated one from the Alexandria database"}, "values": {"band_gap_eV": 6.42, "gap_type": "direct", "valence_top_at": "Γ", "conduction_bottom_at": "Γ", "least_direct_gap_eV": 6.42, "band_gap_with_spin_orbit_eV": 6.36}, "ground_state": {"method": "r²SCAN+rVV10", "program": "dft", "energy_above_hull_meV_per_atom": 47, "band_gap_eV": 5.79, "magnetic_order": "none"}, "notes_on_the_results": {"notes": ["The gap with spin–orbit coupling is HSE06's, less the 0.06 eV that the coupling takes from the gap in r²SCAN on this structure.", "The remaining notes are on the crystal's structure and ground state.", "The crystal's relaxation began in space group P2_1/m with 12 atoms in the primitive cell, and ended within 0.03 Å of the higher symmetry of space group Cmcm."], "on_the_method": {"known_error": "In our tests on 19 halides to which it gave over 6 eV, HSE06 was 2 eV narrower than the measured gap on average."}}, "run_times": {"this_property": ["HSE06 single point with band energies (12 atoms, 18 k-points, bands at 7 k-points): 6 s on 16 vCPUs (AMD EPYC).", "r²SCAN single point, 2 runs (12 atoms): 4 s (32 k-points) and 14 s (120 k-points) on 4 vCPUs.", "r²SCAN single point with band energies (12 atoms, 32 k-points, bands at 91 k-points): 6 s on 16 vCPUs (Intel Xeon).", "r²SCAN single point with band energies (12 atoms, 32 k-points, bands at 13 k-points): 5 s on 4 vCPUs (AMD EPYC).", "r²SCAN+SOC single point with band energies (12 atoms, 32 k-points, with a search for the band edges over many further k-points): 13 s on 16 vCPUs (Intel Xeon).", "Together these used 8.2 vCPU-minutes.", "Of these, the runs added for a study of the band edges with spin–orbit coupling (methods run: r²SCAN, r²SCAN+SOC) used 6.6 vCPU-minutes.", "A calculation may also rest on runs that weren't added for it."]}}